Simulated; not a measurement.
{"material": "amorphous B₄₆N₂₉C₂₅ at 2.186 g/cm³", "family": "covalent amorphous films", "design": {"base": "B", "second": "C", "second_percent": 25, "third": "N", "third_percent": 29, "fourth": null, "fourth_percent": 0, "packing": 65}, "nominal_atomic_percent": {"B": 46.0, "C": 25.0, "N": 29.0}, "method": "One cell of this glass, which learned potentials quenched from the melt and DFT then relaxed. One cell's values scatter about the glass's. Springs hindered gas molecules from forming while it was hot, and where there is Si they also hinder any O from bonding to C or H. The density is an input. So fast a quench leaves far more dangling bonds than a real film has, and the composition may really crystallise or unmix. VASP then calculated the cells in r²SCAN+rVV10 at one k-point, without spin. A cell counts as relaxed if no force is over 0.15 eV/Å. A learned potential proposes how the ions follow a strain or a field, and directions in which it slides are pinned. That can leave one cell's modulus a fifth too high. The moduli are Voigt's averages, an upper bound. Neighbours are counted within 0.4 Å of the sum of their covalent radii but not across four-membered rings, and their means are over the atoms other than hydrogen. The mean bond length averages each kind of bond's median, and leaves out bonds to hydrogen. The formation energy is from the elements' crystals and molecules, whose runs had their own cutoff and k-meshes, with no correction. The electrons' responses are plain r²SCAN's. The spectrum is of independent electrons on a finer mesh, with the empty bands raised by HSE06's shift. The index is at 633 nm, from ε∞ in a finite field, with that spectrum's dispersion. A defect's absorption can pull a cell's index below √ε∞.", "check_against_measurements": {"summary": "Against measurements on deposited films, at their measured densities, this method's mean error, and its root-mean-square error in a change, were: Young's modulus 15% high and 31% (9 cases, and 4 with no value); index 31% high and 76% (10 cases, and 7 with no value); dielectric constant κ 4% low and 23% (13 cases, and 1 with no value). Over amorphous materials of all sorts, they were 1% high and 2% for 50 bond lengths, and 1% high and 13% for 53 coordination numbers. The index did no better than predicting no change. No formation energy or thermal conductivity was compared.", "properties": {"Young's modulus": {"bar": "missed, with an error in a change of 31%, against a bar of 22% and 143% for predicting no change", "least_change_taken_as_resolved": "37%"}, "dielectric constant κ": {"bar": "missed, with an error in a change of 23%, against a bar of 15% and 40% for predicting no change", "least_change_taken_as_resolved": "27%"}, "mean bond length": {"bar": "missed, with an error in a change of 2.7% among films, against a bar of 2% and 22% for predicting no change", "least_change_taken_as_resolved": "4%"}, "mean coordination number": {"bar": "missed, with an error in a change of 13% (15% among films), against a bar of 10% and 69% for predicting no change", "least_change_taken_as_resolved": "17%"}}, "failed": {"refractive index": "an error in a change of 76%, against a bar of 3.5% and 18% for predicting no change"}}, "atoms_in_the_cell": {"B": 45, "C": 25, "N": 29}, "density_g_per_cm3": 2.186, "youngs_modulus_gpa": 238.522, "mean_coordination": 3.212, "mean_bond_length_angstrom": 1.512, "formation_energy_ev_per_atom": -0.305, "pressure_gpa": -3.478, "bulk_modulus_gpa": 166.926, "shear_modulus_gpa": 94.513, "hse06_gap_between_levels_at_gamma_ev": 0.727, "failures": ["It gave no response to a field. Its ε∞ was very uneven or far too large, as a level in the gap can make it, and is left out."], "structure_from_the_learned_potential": {"cubic_cell_side_angstrom": 9.677, "positions_angstrom": {"B": [[8.95, 2.695, 2.934], [3.988, 6.385, 4.768], [5.171, 4.12, 6.017], [2.329, 4.27, 5.262], [3.947, 2.981, 1.963], [1.369, 5.514, 2.04], [1.332, 2.334, 6.724], [1.451, 6.367, 4.472], [5.535, 5.108, 8.479], [6.777, 2.686, 7.525], [2.916, 0.096, 6.358], [0.132, 1.864, 1.279], [1.804, 2.913, 9.283], [4.978, 0.463, 3.404], [8.739, 4.503, 1.302], [6.461, 7.548, 8.712], [3.343, 0.799, 1.657], [5.842, 9.068, 0.848], [4.843, 6.766, 0.768], [5.549, 7.741, 3.084], [2.603, 7.962, 8.104], [2.207, 0.739, 8.664], [8.916, 5.1, 5.36], [6.558, 5.99, 4.56], [7.438, 6.278, 6.924], [3.765, 6.779, 2.08], [3.09, 2.753, 4.903], [9.291, 2.247, 4.869], [0.278, 4.848, 6.711], [1.921, 2.734, 3.521], [8.374, 8.21, 7.437], [8.978, 6.693, 7.638], [8.464, 9.124, 1.882], [5.708, 2.321, 5.148], [6.987, 0.344, 8.536], [7.547, 6.492, 2.282], [6.196, 4.213, 1.593], [3.256, 5.181, 0.395], [2.508, 4.596, 7.663], [5.675, 1.806, 0.589], [3.521, 8.763, 4.018], [1.004, 9.381, 0.851], [8.659, 0.97, 6.774], [4.943, 4.208, 3.867], [1.095, 5.636, 9.144]], "C": [[9.037, 9.162, 6.494], [3.53, 5.678, 7.278], [0.241, 5.534, 0.895], [0.222, 8.502, 5.634], [3.443, 7.078, 7.184], [3.346, 0.436, 3.281], [1.709, 2.141, 1.003], [4.553, 4.813, 7.207], [2.5, 1.417, 4.191], [2.238, 0.64, 0.609], [7.257, 9.669, 2.647], [7.242, 0.961, 3.616], [3.83, 7.489, 5.938], [0.014, 4.649, 4.052], [6.326, 3.64, 8.74], [2.474, 1.42, 5.674], [2.252, 4.395, 9.149], [6.248, 3.231, 0.355], [9.603, 7.008, 1.043], [0.844, 7.62, 4.997], [0.925, 7.883, 0.425], [8.536, 7.544, 1.723], [1.567, 3.978, 6.559], [5.973, 1.189, 4.22], [1.672, 7.234, 9.159]], "N": [[0.388, 3.209, 3.892], [7.44, 5.079, 1.789], [6.28, 3.09, 6.229], [2.769, 5.82, 1.71], [9.522, 0.397, 1.396], [9.546, 1.977, 6.18], [8.889, 3.003, 1.539], [2.456, 2.952, 2.131], [4.508, 3.219, 4.878], [7.627, 5.752, 5.533], [4.442, 1.803, 1.332], [2.695, 5.617, 4.778], [2.638, 9.382, 7.74], [3.503, 8.73, 5.467], [6.456, 6.298, 7.969], [1.642, 1.968, 8.191], [7.524, 1.378, 7.662], [5.004, 3.975, 2.476], [5.279, 5.34, 4.804], [0.804, 5.529, 3.39], [6.608, 6.849, 3.389], [4.639, 5.561, 0.034], [5.833, 9.137, 2.446], [5.715, 7.78, 0.25], [0.11, 5.632, 7.92], [6.146, 0.549, 0.056], [4.091, 7.426, 3.466], [7.28, 8.635, 8.262], [8.331, 1.807, 3.847]]}}, "structure_relaxed_by_dft": {"cubic_cell_side_angstrom": 9.677, "positions_angstrom": {"B": [[8.871, 2.69, 2.905], [4.027, 6.389, 4.779], [5.196, 4.1, 5.993], [2.368, 4.245, 5.229], [3.925, 3.001, 1.98], [1.438, 5.443, 2.046], [1.334, 2.332, 6.682], [1.503, 6.401, 4.483], [5.578, 5.098, 8.482], [6.754, 2.656, 7.54], [2.907, 0.105, 6.347], [0.126, 1.878, 1.249], [1.799, 2.935, 9.26], [4.952, 0.448, 3.389], [8.751, 4.52, 1.308], [6.46, 7.561, 8.688], [3.316, 0.816, 1.646], [5.807, 9.07, 0.831], [4.877, 6.742, 0.764], [5.57, 7.747, 3.082], [2.568, 7.969, 8.104], [2.172, 0.76, 8.647], [8.976, 5.174, 5.404], [6.583, 5.972, 4.535], [7.464, 6.151, 6.928], [3.823, 6.71, 2.125], [3.103, 2.733, 4.862], [9.224, 2.266, 4.86], [0.316, 4.882, 6.775], [1.904, 2.707, 3.5], [8.535, 8.237, 7.578], [8.898, 6.622, 7.657], [8.432, 9.142, 1.843], [5.721, 2.289, 5.165], [6.988, 0.334, 8.561], [7.548, 6.506, 2.258], [6.175, 4.227, 1.594], [3.285, 5.173, 0.368], [2.473, 4.602, 7.618], [5.661, 1.813, 0.601], [3.498, 8.745, 4.01], [0.995, 9.405, 0.846], [8.651, 0.972, 6.781], [4.922, 4.222, 3.863], [1.108, 5.656, 9.184]], "C": [[9.086, 9.191, 6.54], [3.547, 5.69, 7.281], [0.27, 5.54, 0.952], [0.214, 8.48, 5.681], [3.449, 7.093, 7.224], [3.314, 0.397, 3.258], [1.682, 2.188, 0.984], [4.612, 4.88, 7.172], [2.467, 1.415, 4.161], [2.207, 0.671, 0.586], [7.23, 9.676, 2.615], [7.195, 0.95, 3.602], [3.864, 7.494, 5.961], [0.078, 4.651, 4.086], [6.311, 3.622, 8.73], [2.45, 1.44, 5.686], [2.274, 4.414, 9.118], [6.24, 3.235, 0.372], [9.626, 7.02, 1.089], [0.831, 7.603, 5.02], [0.947, 7.899, 0.475], [8.508, 7.565, 1.675], [1.592, 3.978, 6.515], [5.943, 1.135, 4.248], [1.685, 7.243, 9.203]], "N": [[0.315, 3.237, 3.874], [7.451, 5.075, 1.795], [6.296, 3.075, 6.217], [2.814, 5.796, 1.712], [9.505, 0.414, 1.377], [9.5, 2.017, 6.168], [8.855, 3.005, 1.521], [2.418, 2.978, 2.118], [4.527, 3.205, 4.862], [7.64, 5.713, 5.503], [4.425, 1.812, 1.36], [2.715, 5.631, 4.741], [2.591, 9.382, 7.728], [3.504, 8.717, 5.472], [6.423, 6.293, 7.928], [1.61, 1.99, 8.171], [7.513, 1.368, 7.674], [4.978, 4.01, 2.479], [5.294, 5.345, 4.801], [0.831, 5.486, 3.407], [6.628, 6.852, 3.376], [4.668, 5.537, 0.026], [5.819, 9.124, 2.429], [5.694, 7.781, 0.23], [0.135, 5.601, 7.989], [6.094, 0.551, 0.039], [4.126, 7.413, 3.473], [7.342, 8.627, 8.313], [8.282, 1.814, 3.827]]}}, "run_times": ["melt and quenches on learned NEPs in LAMMPS, and an anneal on PET-MAD-S 1.6, 6 runs (99 to 101 atoms): 6,233 to 6,717 s each on 4 vCPUs (AMD EPYC).", "r²SCAN+rVV10 relaxation in VASP, 6 runs (99 to 101 atoms): 262 to 719 s each on 16 vCPUs (AMD EPYC).", "r²SCAN response to a field in VASP, 4 runs (99 to 101 atoms): 572 to 2,295 s each on 16 vCPUs (AMD EPYC, Intel Xeon).", "r²SCAN+rVV10 force constants in VASP, with no result: 370 s on 16 vCPUs (AMD EPYC).", "r²SCAN+rVV10 elastic constants in VASP, 6 runs (99 to 101 atoms): 378 to 636 s each on 16 vCPUs (AMD EPYC, Intel Xeon).", "HSE06 levels in VASP, 4 runs (99 to 101 atoms): 39 to 105 s each on 16 vCPUs (AMD EPYC, Intel Xeon).", "r²SCAN optical spectrum in VASP, 4 runs (99 to 101 atoms): 293 to 513 s each on 16 vCPUs (AMD EPYC).", "r²SCAN+rVV10 force constants in VASP, 3 runs (99 to 101 atoms): 329 to 702 s each on 16 vCPUs (AMD EPYC, Intel Xeon).", "a step, with no result: 6,625 s on 16 vCPUs (AMD EPYC)."]}